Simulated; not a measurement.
{"formula": "Sc4ZrIn3", "space_group": "I4/mmm", "property": "plasma frequency and Fermi velocity", "method": {"name": "r²SCAN", "program": "The DFT code and BoltzTraP2 26.3.1", "known_error": "In our tests on 28 metals, its plasma frequencies missed the measured ones by 13% in the median and were mostly too high, most of all in the magnets Fe and FeSn, at 1.7 and 2.6 times the measured."}, "notes": ["BoltzTraP2 interpolated the bands from 712 irreducible k-points. The sums over the Fermi surface are at 300 K, without spin–orbit coupling. The plasma frequency is Drude's, unscreened. All electrons are taken to have one mean free path λ, which isn't calculated. Correlations that make electrons heavier are left out."], "structure": {"cell": {"a": 4.572, "c": 17.235}, "sites": [["Sc", "8g", 0, 0.5, 0.1273], ["Zr", "2a", 0, 0, 0], ["In", "2b", 0, 0, 0.5], ["In", "4e", 0, 0, 0.2502]], "relaxed_in": "r²SCAN", "starting_structure": "a calculated one from the Alexandria database"}, "values": {"plasma_frequency_eV": 2.67, "rms_fermi_velocity_1e5_m_per_s": 2.65, "resistivity_times_mean_free_path_1e-16_ohm_m2": 20.1, "lowest_plasma_frequency_eV": 1.74, "highest_plasma_frequency_eV": 3.03, "resistivity_times_mean_free_path_along_best_axis_1e-16_ohm_m2": 16.2, "resistivity_times_mean_free_path_along_worst_axis_1e-16_ohm_m2": 39.2}, "ground_state": {"method": "r²SCAN", "program": "dft", "energy_above_hull_meV_per_atom": 62, "magnetic_order": "none"}, "notes_on_the_results": {"notes": ["The plasma frequency is 3.03 eV in the ab plane and 1.74 along c, with a root mean square of 2.67. On their own k-mesh, these sums have 0.87 states per eV and atom at the Fermi level.", "The resistivity times λ is 16.2 × 10⁻¹⁶ Ω m² in the ab plane and 39.2 along c, with a harmonic mean of 20.1."]}, "run_times": {"this_property": ["r²SCAN single point with band energies, 2 runs (8 atoms, 243 k-points): 11 s (bands at 48 k-points) and 13 s (bands at 108 k-points) on 4 vCPUs (Intel Xeon).", "r²SCAN single point with band energies, 5 runs (8 atoms, 243 k-points): from 7 s (bands at 264 k-points) to 14 s (bands at 712 k-points) on 16 vCPUs (AMD EPYC), summing to 51 s.", "BoltzTraP2, band interpolation and Boltzmann transport, 4 runs (8 atoms): from 4 s (8 bands, 264 irreducible k-points) to 8 s (8 bands, 712 irreducible k-points) on 4 vCPUs, summing to 23 s.", "Together these used 17 vCPU-minutes."]}}